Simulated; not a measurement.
{"formula": "Zr6TiGa2", "space_group": "P-62m", "property": "plasma frequency and Fermi velocity", "method": {"name": "r²SCAN", "program": "The DFT code and BoltzTraP2 26.3.1", "known_error": "In our tests on 28 metals, its plasma frequencies missed the measured ones by 13% in the median and were mostly too high, most of all in the magnets Fe and FeSn, at 1.7 and 2.6 times the measured."}, "notes": ["BoltzTraP2 interpolated the bands from 1495 irreducible k-points. The sums over the Fermi surface are at 300 K, without spin–orbit coupling. The plasma frequency is Drude's, unscreened. All electrons are taken to have one mean free path λ, which isn't calculated. Correlations that make electrons heavier are left out."], "values": {"plasma_frequency_eV": 2.82, "rms_fermi_velocity_1e5_m_per_s": 2.9, "resistivity_times_mean_free_path_1e-16_ohm_m2": 18.9, "lowest_plasma_frequency_eV": 2.79, "highest_plasma_frequency_eV": 2.88, "resistivity_times_mean_free_path_along_best_axis_1e-16_ohm_m2": 18.1, "resistivity_times_mean_free_path_along_worst_axis_1e-16_ohm_m2": 19.4}, "structure": {"cell": {"a": 7.344, "c": 4.059}, "sites": [["Zr", "3f", 0.4175, 0, 0], ["Zr", "3g", 0.7507, 0, 0.5], ["Ti", "1a", 0, 0, 0], ["Ga", "2d", "1/3", "2/3", 0.5]], "relaxed_in": "r²SCAN", "starting_structure": "a calculated one from the Alexandria database"}, "ground_state": {"method": "r²SCAN", "program": "dft", "energy_above_hull_meV_per_atom": 90, "magnetic_order": "none"}, "notes_on_the_results": {"notes": ["The plasma frequency is 2.79 eV in the ab plane and 2.88 along c, with a root mean square of 2.82. On their own k-mesh, these sums have 0.76 states per eV and atom at the Fermi level.", "The resistivity times λ is 19.4 × 10⁻¹⁶ Ω m² in the ab plane and 18.1 along c, with a harmonic mean of 18.9."]}, "run_times": {"this_property": ["r²SCAN single point with band energies, 2 runs (9 atoms, 270 k-points): 22 s (bands at 56 k-points) and 27 s (bands at 108 k-points) on 4 vCPUs.", "r²SCAN single point with band energies, 7 runs (9 atoms, 270 k-points): from 16 s (bands at 252 k-points) to 43 s (bands at 1,495 k-points) on 16 vCPUs (AMD EPYC), summing to 2.9 min.", "BoltzTraP2, band interpolation and Boltzmann transport, 5 runs (9 atoms, 8 bands): from 4 s (252 irreducible k-points) to 22 s (1,495 irreducible k-points) on 4 vCPUs (Intel Xeon), summing to 43 s.", "Together these used 52 vCPU-minutes."]}}